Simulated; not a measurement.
{"material": "amorphous Ta₀.₈Ti₀.₂O₂.₀₆N₀.₂₃ on 4H-SiC", "family": "amorphous insulators on GaN and silicon carbide", "design": {"channel": "4H-SiC", "host": "Ta", "guest": "Ti", "share": 0.2, "nitrogen": 0.1}, "what": "one periodic stack of amorphous Ta₀.₈Ti₀.₂O₂.₀₆N₀.₂₃ and 4H-SiC(0001), with two interfaces", "formula": "Ta24Ti6C120H24N8O72Si120", "method": "Quenched from the melt with the learned potential PET-MAD, and partly relaxed in r²SCAN with the channel's inner planes held. The barriers use this stack's line-up, HSE06 edges for the channel, and dielectric-dependent PBE0 edges for the vibrating glass. The channel is two mirrored halves, whose backs are capped with hydrogen and face each other across a gap.", "check_against_measurements": {"summary": "Barriers for holes were compared with 18 photoemission values from three groups, mostly of simple oxides on GaN. A change of insulator within one group's values was 0.63 eV off, against 1.03 eV for predicting no change, but among the metal oxides alone it was hardly better than predicting no change. Barriers for electrons failed the same check (1.6 eV off, no better than no change), and oxynitrides, the interface's own dipole and the other properties are unchecked.", "properties": {"barrier for holes": {"bar": "missed, with an error in a change of 0.63 eV, where 0.5 was allowed and predicting no change gives 1.03", "least_change_taken_as_resolved": "0.65 eV"}}, "failed": {"barrier for electrons": "an error in a change of 1.63 eV, against a bar of 0.50 and 1.60 for predicting no change"}}, "known_limit": "Against 12 measured cases on GaN and SiC, ten of this method's conduction edges were within about 0.8 eV, as often high as low. MgO's was about 3 eV too low, and that of an oxide of Al and Ti 1.5 eV too high. So a change in the barrier for electrons between insulators was no better than predicting none.", "caveats": ["By our own rule, a cell is partly crystallised if its cations' strongest Bragg peak is over half a perfect crystal's. Glassy ones have 0.15 to 0.4 of it, and some lie between.", "The hybrid's gaps of these glasses can miss those of real films by about 2 eV either way. Silica's is 9.9 eV against a measured 8.9 (Afanas'ev and Stesmans, 2000), and MgO's barriers on GaN are 2.3 eV for holes and 0.1 for electrons, against a measured 1.2 and 2.8 (Supardan and colleagues, 2019)."], "quench_ps": 13.8, "partly_crystallised": false, "strongest_bragg_peak_of_the_cations": 0.319, "barriers_ev": {"electrons": -0.167, "holes": 1.773}, "r2scan_gap_at_one_k_point_ev": 2.043, "largest_force_left_ev_angstrom": 0.048, "structure_from_learned_potential": {"lattice_angstrom": [[9.228, 5.328, 0.0], [-9.228, 5.328, 0.0], [0.0, 0.0, 45.764]], "sites_fractional": [["Si", 0.9994, 0.5035, 0.5992], ["Si", 0.1597, 0.8327, 0.5965], ["Si", 0.9967, 0.0015, 0.6], ["Si", 0.164, 0.332, 0.6012], ["Si", 0.3268, 0.6693, 0.5991], ["Si", 0.3313, 0.1634, 0.5996], ["Si", 0.494, 0.4977, 0.5988], ["Si", 0.6624, 0.8331, 0.5971], ["Si", 0.4977, 0.0003, 0.5992], ["Si", 0.6671, 0.3349, 0.5982], ["Si", 0.8278, 0.6667, 0.5986], ["Si", 0.8312, 0.1644, 0.6005], ["C", 0.1626, 0.6667, 0.584], ["C", 0.3315, 0.9996, 0.5851], ["C", 0.1659, 0.1667, 0.586], ["C", 0.3284, 0.5009, 0.5862], ["C", 0.4952, 0.8335, 0.5849], ["C", 0.4976, 0.3319, 0.5855], ["C", 0.6612, 0.6646, 0.5852], ["C", 0.8314, 0.0004, 0.5849], ["C", 0.6658, 0.1665, 0.5858], ["C", 0.8324, 0.5018, 0.5847], ["C", 0.9933, 0.8344, 0.585], ["C", 0.9979, 0.3333, 0.5869], ["Si", 0.1659, 0.6661, 0.5434], ["Si", 0.3335, 0.0003, 0.5438], ["Si", 0.1666, 0.1668, 0.5444], ["Si", 0.332, 0.5, 0.5444], ["Si", 0.4987, 0.8334, 0.5438], ["Si", 0.4994, 0.3329, 0.544], ["Si", 0.6657, 0.666, 0.5438], ["Si", 0.8335, 0.0005, 0.5439], ["Si", 0.6669, 0.1666, 0.5442], ["Si", 0.8335, 0.5004, 0.5437], ["Si", 0.9984, 0.8337, 0.5438], ["Si", 0.9997, 0.3332, 0.5447], ["C", 0.1667, 0.5, 0.5302], ["C", 0.3333, 0.8333, 0.5302], ["C", 0.1667, 1.0, 0.5302], ["C", 0.3333, 0.3333, 0.5302], ["C", 0.5, 0.6667, 0.5302], ["C", 0.5, 0.1667, 0.5302], ["C", 0.6667, 0.5, 0.5302], ["C", 0.8333, 0.8333, 0.5302], ["C", 0.6667, 1.0, 0.5302], ["C", 0.8333, 0.3333, 0.5302], ["C", 0.0, 0.6667, 0.5302], ["C", 0.0, 0.1667, 0.5302], ["Si", 0.1667, 0.5, 0.4888], ["Si", 0.3333, 0.8333, 0.4888], ["Si", 0.1667, 1.0, 0.4888], ["Si", 0.3333, 0.3333, 0.4888], ["Si", 0.5, 0.6667, 0.4888], ["Si", 0.5, 0.1667, 0.4888], ["Si", 0.6667, 0.5, 0.4888], ["Si", 0.8333, 0.8333, 0.4888], ["Si", 0.6667, 1.0, 0.4888], ["Si", 0.8333, 0.3333, 0.4888], ["Si", 0.0, 0.6667, 0.4888], ["Si", 0.0, 0.1667, 0.4888], ["C", 0.1667, 0.6667, 0.475], ["C", 0.3333, 0.0, 0.475], ["C", 0.1667, 0.1667, 0.475], ["C", 0.3333, 0.5, 0.475], ["C", 0.5, 0.8333, 0.475], ["C", 0.5, 0.3333, 0.475], ["C", 0.6667, 0.6667, 0.475], ["C", 0.8333, 0.0, 0.475], ["C", 0.6667, 0.1667, 0.475], ["C", 0.8333, 0.5, 0.475], ["C", 0.0, 0.8333, 0.475], ["C", 0.0, 0.3333, 0.475], ["Si", 0.1667, 0.6667, 0.4338], ["Si", 0.3333, 0.0, 0.4338], ["Si", 0.1667, 0.1667, 0.4338], ["Si", 0.3333, 0.5, 0.4338], ["Si", 0.5, 0.8333, 0.4338], ["Si", 0.5, 0.3333, 0.4338], ["Si", 0.6667, 0.6667, 0.4338], ["Si", 0.8333, 0.0, 0.4338], ["Si", 0.6667, 0.1667, 0.4338], ["Si", 0.8333, 0.5, 0.4338], ["Si", 0.0, 0.8333, 0.4338], ["Si", 0.0, 0.3333, 0.4338], ["C", 1.0, 0.5, 0.4201], ["C", 0.1667, 0.8333, 0.4201], ["C", 0.0, 0.0, 0.4201], ["C", 0.1667, 0.3333, 0.4201], ["C", 0.3333, 0.6667, 0.4201], ["C", 0.3333, 0.1667, 0.4201], ["C", 0.5, 0.5, 0.4201], ["C", 0.6667, 0.8333, 0.4201], ["C", 0.5, 1.0, 0.4201], ["C", 0.6667, 0.3333, 0.4201], ["C", 0.8333, 0.6667, 0.4201], ["C", 0.8333, 0.1667, 0.4201], ["Si", 1.0, 0.5, 0.3787], ["Si", 0.1667, 0.8333, 0.3787], ["Si", 0.0, 0.0, 0.3787], ["Si", 0.1667, 0.3333, 0.3787], ["Si", 0.3333, 0.6667, 0.3787], ["Si", 0.3333, 0.1667, 0.3787], ["Si", 0.5, 0.5, 0.3787], ["Si", 0.6667, 0.8333, 0.3787], ["Si", 0.5, 1.0, 0.3787], ["Si", 0.6667, 0.3333, 0.3787], ["Si", 0.8333, 0.6667, 0.3787], ["Si", 0.8333, 0.1667, 0.3787], ["C", 0.1667, 0.6667, 0.365], ["C", 0.3333, 0.0, 0.365], ["C", 0.1667, 0.1667, 0.365], ["C", 0.3333, 0.5, 0.365], ["C", 0.5, 0.8333, 0.365], ["C", 0.5, 0.3333, 0.365], ["C", 0.6667, 0.6667, 0.365], ["C", 0.8333, 0.0, 0.365], ["C", 0.6667, 0.1667, 0.365], ["C", 0.8333, 0.5, 0.365], ["C", 0.0, 0.8333, 0.365], ["C", 0.0, 0.3333, 0.365], ["H", 0.1667, 0.6667, 0.3416], ["H", 0.3333, 0.0, 0.3416], ["H", 0.1667, 0.1667, 0.3416], ["H", 0.3333, 0.5, 0.3416], ["H", 0.5, 0.8333, 0.3416], ["H", 0.5, 0.3333, 0.3416], ["H", 0.6667, 0.6667, 0.3416], ["H", 0.8333, 0.0, 0.3416], ["H", 0.6667, 0.1667, 0.3416], ["H", 0.8333, 0.5, 0.3416], ["H", 0.0, 0.8333, 0.3416], ["H", 0.0, 0.3333, 0.3416], ["Si", 0.0014, 0.5078, 0.9994], ["Si", 0.1672, 0.8374, 0.0002], ["Si", 0.0034, 0.0086, 0.9995], ["Si", 0.1695, 0.3384, 0.0008], ["Si", 0.3394, 0.6714, 0.9986], ["Si", 0.3339, 0.1693, 0.0004], ["Si", 0.5012, 0.5025, 0.0006], ["Si", 0.6681, 0.8368, 0.0002], ["Si", 0.5026, 0.0053, 0.9997], ["Si", 0.6656, 0.3353, 0.9989], ["Si", 0.8317, 0.6673, 0.9997], ["Si", 0.8382, 0.1727, 0.9992], ["C", 0.1707, 0.6714, 0.0128], ["C", 0.334, 0.002, 0.0138], ["C", 0.1691, 0.1711, 0.0145], ["C", 0.3359, 0.5044, 0.0138], ["C", 0.5021, 0.8382, 0.0136], ["C", 0.5002, 0.3354, 0.014], ["C", 0.6681, 0.6695, 0.014], ["C", 0.8352, 0.0043, 0.0133], ["C", 0.67, 0.1709, 0.0131], ["C", 0.8329, 0.502, 0.0135], ["C", 0.9991, 0.8366, 0.0129], ["C", 0.0022, 0.3403, 0.0134], ["Si", 0.1677, 0.6674, 0.0545], ["Si", 0.3334, 0.0, 0.055], ["Si", 0.1672, 0.1674, 0.0552], ["Si", 0.3338, 0.5008, 0.0549], ["Si", 0.5002, 0.8342, 0.0547], ["Si", 0.5, 0.3336, 0.0549], ["Si", 0.6671, 0.6671, 0.055], ["Si", 0.8336, 0.0008, 0.0547], ["Si", 0.6676, 0.1675, 0.0545], ["Si", 0.833, 0.5, 0.0547], ["Si", 0.9995, 0.8339, 0.0546], ["Si", 0.0, 0.3347, 0.0547], ["C", 0.1667, 0.5, 0.0687], ["C", 0.3333, 0.8333, 0.0687], ["C", 0.1667, 1.0, 0.0687], ["C", 0.3333, 0.3333, 0.0687], ["C", 0.5, 0.6667, 0.0687], ["C", 0.5, 0.1667, 0.0687], ["C", 0.6667, 0.5, 0.0687], ["C", 0.8333, 0.8333, 0.0687], ["C", 0.6667, 1.0, 0.0687], ["C", 0.8333, 0.3333, 0.0687], ["C", 0.0, 0.6667, 0.0687], ["C", 0.0, 0.1667, 0.0687], ["Si", 0.1667, 0.5, 0.11], ["Si", 0.3333, 0.8333, 0.11], ["Si", 0.1667, 1.0, 0.11], ["Si", 0.3333, 0.3333, 0.11], ["Si", 0.5, 0.6667, 0.11], ["Si", 0.5, 0.1667, 0.11], ["Si", 0.6667, 0.5, 0.11], ["Si", 0.8333, 0.8333, 0.11], ["Si", 0.6667, 1.0, 0.11], ["Si", 0.8333, 0.3333, 0.11], ["Si", 0.0, 0.6667, 0.11], ["Si", 0.0, 0.1667, 0.11], ["C", 0.1667, 0.6667, 0.1238], ["C", 0.3333, 0.0, 0.1238], ["C", 0.1667, 0.1667, 0.1238], ["C", 0.3333, 0.5, 0.1238], ["C", 0.5, 0.8333, 0.1238], ["C", 0.5, 0.3333, 0.1238], ["C", 0.6667, 0.6667, 0.1238], ["C", 0.8333, 0.0, 0.1238], ["C", 0.6667, 0.1667, 0.1238], ["C", 0.8333, 0.5, 0.1238], ["C", 0.0, 0.8333, 0.1238], ["C", 0.0, 0.3333, 0.1238], ["Si", 0.1667, 0.6667, 0.1651], ["Si", 0.3333, 0.0, 0.1651], ["Si", 0.1667, 0.1667, 0.1651], ["Si", 0.3333, 0.5, 0.1651], ["Si", 0.5, 0.8333, 0.1651], ["Si", 0.5, 0.3333, 0.1651], ["Si", 0.6667, 0.6667, 0.1651], ["Si", 0.8333, 0.0, 0.1651], ["Si", 0.6667, 0.1667, 0.1651], ["Si", 0.8333, 0.5, 0.1651], ["Si", 0.0, 0.8333, 0.1651], ["Si", 0.0, 0.3333, 0.1651], ["C", 1.0, 0.5, 0.1787], ["C", 0.1667, 0.8333, 0.1787], ["C", 0.0, 0.0, 0.1787], ["C", 0.1667, 0.3333, 0.1787], ["C", 0.3333, 0.6667, 0.1787], ["C", 0.3333, 0.1667, 0.1787], ["C", 0.5, 0.5, 0.1787], ["C", 0.6667, 0.8333, 0.1787], ["C", 0.5, 1.0, 0.1787], ["C", 0.6667, 0.3333, 0.1787], ["C", 0.8333, 0.6667, 0.1787], ["C", 0.8333, 0.1667, 0.1787], ["Si", 1.0, 0.5, 0.2201], ["Si", 0.1667, 0.8333, 0.2201], ["Si", 0.0, 0.0, 0.2201], ["Si", 0.1667, 0.3333, 0.2201], ["Si", 0.3333, 0.6667, 0.2201], ["Si", 0.3333, 0.1667, 0.2201], ["Si", 0.5, 0.5, 0.2201], ["Si", 0.6667, 0.8333, 0.2201], ["Si", 0.5, 1.0, 0.2201], ["Si", 0.6667, 0.3333, 0.2201], ["Si", 0.8333, 0.6667, 0.2201], ["Si", 0.8333, 0.1667, 0.2201], ["C", 0.1667, 0.6667, 0.2339], ["C", 0.3333, 0.0, 0.2339], ["C", 0.1667, 0.1667, 0.2339], ["C", 0.3333, 0.5, 0.2339], ["C", 0.5, 0.8333, 0.2339], ["C", 0.5, 0.3333, 0.2339], ["C", 0.6667, 0.6667, 0.2339], ["C", 0.8333, 0.0, 0.2339], ["C", 0.6667, 0.1667, 0.2339], ["C", 0.8333, 0.5, 0.2339], ["C", 0.0, 0.8333, 0.2339], ["C", 0.0, 0.3333, 0.2339], ["H", 0.1667, 0.6667, 0.2572], ["H", 0.3333, 0.0, 0.2572], ["H", 0.1667, 0.1667, 0.2572], ["H", 0.3333, 0.5, 0.2572], ["H", 0.5, 0.8333, 0.2572], ["H", 0.5, 0.3333, 0.2572], ["H", 0.6667, 0.6667, 0.2572], ["H", 0.8333, 0.0, 0.2572], ["H", 0.6667, 0.1667, 0.2572], ["H", 0.8333, 0.5, 0.2572], ["H", 0.0, 0.8333, 0.2572], ["H", 0.0, 0.3333, 0.2572], ["O", 0.6937, 0.0585, 0.7437], ["O", 0.1495, 0.8372, 0.9638], ["Ti", 0.1788, 0.0339, 0.9367], ["Ti", 0.5139, 0.756, 0.8736], ["Ta", 0.0055, 0.1562, 0.6641], ["Ta", 0.2191, 0.0919, 0.7361], ["O", 0.7535, 0.0506, 0.7958], ["Ta", 0.9725, 0.6082, 0.7975], ["O", 0.6705, 0.3763, 0.8563], ["O", 0.9729, 0.3011, 0.7622], ["O", 0.359, 0.0997, 0.7119], ["Ta", 0.1767, 0.7114, 0.6599], ["O", 0.5057, 0.0237, 0.9643], ["O", 0.2219, 0.2583, 0.7534], ["O", 0.8732, 0.0628, 0.91], ["O", 0.8316, 0.1489, 0.6364], ["O", 0.6743, 0.7656, 0.7872], ["O", 0.5072, 0.7945, 0.6844], ["N", 0.9485, 0.6491, 0.7601], ["O", 0.1624, 0.3342, 0.9654], ["Ta", 0.7708, 0.2347, 0.7086], ["O", 0.5115, 0.512, 0.9648], ["O", 0.2932, 0.9018, 0.6764], ["N", 0.431, 0.8469, 0.7923], ["O", 0.5489, 0.9276, 0.8604], ["N", 0.8252, 0.6266, 0.8228], ["O", 0.8345, 0.1704, 0.8568], ["O", 0.1511, 0.3763, 0.8625], ["O", 0.3571, 0.6094, 0.9018], ["O", 0.3391, 0.1588, 0.6359], ["Ta", 0.846, 0.5611, 0.8669], ["O", 0.306, 0.682, 0.6347], ["O", 0.7878, 0.4036, 0.6914], ["Ta", 0.6391, 0.4884, 0.9361], ["O", 0.8275, 0.6529, 0.9632], ["O", 0.6852, 0.3492, 0.6341], ["Ta", 0.607, 0.8908, 0.7711], ["O", 0.2189, 0.6364, 0.6947], ["O", 0.4728, 0.4781, 0.6343], ["N", 0.2662, 0.0194, 0.7695], ["O", 0.5395, 0.4172, 0.8027], ["O", 0.0578, 0.3807, 0.9139], ["O", 0.6141, 0.6367, 0.9166], ["Ta", 0.4353, 0.0987, 0.671], ["O", 0.9948, 0.0137, 0.6356], ["O", 0.1674, 0.7828, 0.811], ["Ti", 0.5191, 0.7157, 0.938], ["O", 0.9463, 0.2593, 0.6939], ["O", 0.8626, 0.1831, 0.9637], ["O", 0.1494, 0.1631, 0.9174], ["O", 0.1482, 0.8278, 0.6315], ["O", 0.0216, 0.0359, 0.9642], ["O", 0.0096, 0.8613, 0.9208], ["O", 0.8015, 0.3761, 0.8031], ["O", 0.1249, 0.6661, 0.9096], ["O", 0.5622, 0.859, 0.9112], ["Ta", 0.7813, 0.2212, 0.7757], ["O", 0.8128, 0.6524, 0.6346], ["O", 0.0836, 0.2449, 0.8074], ["Ta", 0.3431, 0.3437, 0.6629], ["O", 0.3374, 0.5304, 0.7986], ["O", 0.0008, 0.5368, 0.8604], ["Ta", 0.175, 0.3877, 0.7736], ["O", 0.6597, 0.826, 0.9647], ["Ta", 0.6465, 0.6207, 0.8136], ["Ta", 0.1715, 0.5379, 0.8872], ["O", 0.5619, 0.6398, 0.8463], ["Ta", 0.5848, 0.2867, 0.8202], ["Ta", 0.343, 0.9732, 0.8006], ["O", 0.5059, 0.0075, 0.6354], ["O", 0.0369, 0.9303, 0.7258], ["Ta", 0.5166, 0.1598, 0.9346], ["O", 0.3298, 0.0348, 0.9177], ["N", 0.0022, 0.5245, 0.6376], ["Ta", 0.6453, 0.9508, 0.6633], ["O", 0.2525, 0.5231, 0.7429], ["O", 0.7362, 0.3094, 0.7439], ["O", 0.6466, 0.1481, 0.9082], ["O", 0.652, 0.8366, 0.6323], ["O", 0.481, 0.2971, 0.6778], ["N", 0.6459, 0.3354, 0.9619], ["N", 0.6106, 0.1038, 0.685], ["Ti", 0.9135, 0.918, 0.8882], ["O", 0.308, 0.6671, 0.8519], ["O", 0.0045, 0.5408, 0.9639], ["Ti", 0.706, 0.041, 0.8868], ["Ta", 0.0179, 0.2056, 0.8454], ["O", 0.5176, 0.7576, 0.7401], ["Ta", 0.3793, 0.6364, 0.7111], ["Ti", 0.2885, 0.6623, 0.812], ["O", 0.9887, 0.6761, 0.6837], ["Ta", 0.9332, 0.7238, 0.7217], ["O", 0.9092, 0.7554, 0.8721], ["O", 0.7379, 0.8687, 0.8742], ["O", 0.3607, 0.6753, 0.9633], ["O", 0.5648, 0.144, 0.7914], ["O", 0.7529, 0.673, 0.7172], ["O", 0.816, 0.9912, 0.6812], ["Ta", 0.0067, 0.684, 0.9375], ["O", 0.0327, 0.0506, 0.8601], ["O", 0.4005, 0.1266, 0.8308], ["N", 0.1618, 0.3142, 0.6391], ["O", 0.3862, 0.4847, 0.6926], ["Ta", 0.0186, 0.215, 0.9369], ["O", 0.3313, 0.1573, 0.9648], ["O", 0.5201, 0.3288, 0.9138], ["Ta", 0.8359, 0.5094, 0.6558], ["O", 0.8262, 0.5467, 0.9111], ["O", 0.1699, 0.1848, 0.687], ["O", 0.1021, 0.5242, 0.7971]]}, "structure_after_r2scan": {"lattice_angstrom": [[9.228, 5.328, 0.0], [-9.228, 5.328, 0.0], [0.0, 0.0, 45.764]], "sites_fractional": [["Si", 0.0005, 0.5029, 0.5989], ["Si", 0.1618, 0.832, 0.597], ["Si", 0.9975, 0.0003, 0.5992], ["Si", 0.1652, 0.3315, 0.6004], ["Si", 0.3281, 0.668, 0.599], ["Si", 0.3326, 0.1627, 0.5993], ["Si", 0.4947, 0.4964, 0.5987], ["Si", 0.6632, 0.8328, 0.5975], ["Si", 0.4992, 0.9999, 0.5995], ["Si", 0.6685, 0.3349, 0.5984], ["Si", 0.8295, 0.6676, 0.5978], ["Si", 0.832, 0.1634, 0.6002], ["C", 0.1642, 0.6664, 0.584], ["C", 0.3326, 0.9986, 0.5853], ["C", 0.167, 0.1658, 0.5857], ["C", 0.3299, 0.5006, 0.586], ["C", 0.4963, 0.833, 0.5852], ["C", 0.4992, 0.3314, 0.5855], ["C", 0.6618, 0.6645, 0.5853], ["C", 0.8315, 0.9991, 0.5848], ["C", 0.6665, 0.1665, 0.586], ["C", 0.8332, 0.5016, 0.5846], ["C", 0.996, 0.8341, 0.5849], ["C", 0.9984, 0.3329, 0.5867], ["Si", 0.1661, 0.6661, 0.5434], ["Si", 0.3336, 1.0, 0.5439], ["Si", 0.1668, 0.1665, 0.5443], ["Si", 0.3323, 0.5, 0.5443], ["Si", 0.4988, 0.8333, 0.5439], ["Si", 0.4998, 0.3327, 0.544], ["Si", 0.6656, 0.666, 0.5438], ["Si", 0.8333, 0.0001, 0.5439], ["Si", 0.6668, 0.1664, 0.5442], ["Si", 0.8336, 0.5002, 0.5436], ["Si", 0.999, 0.8336, 0.5437], ["Si", 0.9997, 0.3332, 0.5446], ["C", 0.1667, 0.5, 0.5302], ["C", 0.3333, 0.8333, 0.5302], ["C", 0.1667, 1.0, 0.5302], ["C", 0.3333, 0.3333, 0.5302], ["C", 0.5, 0.6667, 0.5302], ["C", 0.5, 0.1667, 0.5302], ["C", 0.6667, 0.5, 0.5302], ["C", 0.8333, 0.8333, 0.5302], ["C", 0.6667, 1.0, 0.5302], ["C", 0.8333, 0.3333, 0.5302], ["C", 0.0, 0.6667, 0.5302], ["C", 0.0, 0.1667, 0.5302], ["Si", 0.1667, 0.5, 0.4888], ["Si", 0.3333, 0.8333, 0.4888], ["Si", 0.1667, 1.0, 0.4888], ["Si", 0.3333, 0.3333, 0.4888], ["Si", 0.5, 0.6667, 0.4888], ["Si", 0.5, 0.1667, 0.4888], ["Si", 0.6667, 0.5, 0.4888], ["Si", 0.8333, 0.8333, 0.4888], ["Si", 0.6667, 1.0, 0.4888], ["Si", 0.8333, 0.3333, 0.4888], ["Si", 0.0, 0.6667, 0.4888], ["Si", 0.0, 0.1667, 0.4888], ["C", 0.1667, 0.6667, 0.475], ["C", 0.3333, 0.0, 0.475], ["C", 0.1667, 0.1667, 0.475], ["C", 0.3333, 0.5, 0.475], ["C", 0.5, 0.8333, 0.475], ["C", 0.5, 0.3333, 0.475], ["C", 0.6667, 0.6667, 0.475], ["C", 0.8333, 0.0, 0.475], ["C", 0.6667, 0.1667, 0.475], ["C", 0.8333, 0.5, 0.475], ["C", 0.0, 0.8333, 0.475], ["C", 0.0, 0.3333, 0.475], ["Si", 0.1667, 0.6667, 0.4338], ["Si", 0.3333, 0.0, 0.4338], ["Si", 0.1667, 0.1667, 0.4338], ["Si", 0.3333, 0.5, 0.4338], ["Si", 0.5, 0.8333, 0.4338], ["Si", 0.5, 0.3333, 0.4338], ["Si", 0.6667, 0.6667, 0.4338], ["Si", 0.8333, 0.0, 0.4338], ["Si", 0.6667, 0.1667, 0.4338], ["Si", 0.8333, 0.5, 0.4338], ["Si", 0.0, 0.8333, 0.4338], ["Si", 0.0, 0.3333, 0.4338], ["C", 1.0, 0.5, 0.4201], ["C", 0.1667, 0.8333, 0.4201], ["C", 0.0, 0.0, 0.4201], ["C", 0.1667, 0.3333, 0.4201], ["C", 0.3333, 0.6667, 0.4201], ["C", 0.3333, 0.1667, 0.4201], ["C", 0.5, 0.5, 0.4201], ["C", 0.6667, 0.8333, 0.4201], ["C", 0.5, 1.0, 0.4201], ["C", 0.6667, 0.3333, 0.4201], ["C", 0.8333, 0.6667, 0.4201], ["C", 0.8333, 0.1667, 0.4201], ["Si", 1.0, 0.5, 0.3787], ["Si", 0.1667, 0.8333, 0.3787], ["Si", 0.0, 0.0, 0.3787], ["Si", 0.1667, 0.3333, 0.3787], ["Si", 0.3333, 0.6667, 0.3787], ["Si", 0.3333, 0.1667, 0.3787], ["Si", 0.5, 0.5, 0.3787], ["Si", 0.6667, 0.8333, 0.3787], ["Si", 0.5, 1.0, 0.3787], ["Si", 0.6667, 0.3333, 0.3787], ["Si", 0.8333, 0.6667, 0.3787], ["Si", 0.8333, 0.1667, 0.3787], ["C", 0.1667, 0.6667, 0.365], ["C", 0.3333, 0.0, 0.365], ["C", 0.1667, 0.1667, 0.365], ["C", 0.3333, 0.5, 0.365], ["C", 0.5, 0.8333, 0.365], ["C", 0.5, 0.3333, 0.365], ["C", 0.6667, 0.6667, 0.365], ["C", 0.8333, 0.0, 0.365], ["C", 0.6667, 0.1667, 0.365], ["C", 0.8333, 0.5, 0.365], ["C", 0.0, 0.8333, 0.365], ["C", 0.0, 0.3333, 0.365], ["H", 0.1667, 0.6667, 0.3416], ["H", 0.3333, 0.0, 0.3416], ["H", 0.1667, 0.1667, 0.3416], ["H", 0.3333, 0.5, 0.3416], ["H", 0.5, 0.8333, 0.3416], ["H", 0.5, 0.3333, 0.3416], ["H", 0.6667, 0.6667, 0.3416], ["H", 0.8333, 0.0, 0.3416], ["H", 0.6667, 0.1667, 0.3416], ["H", 0.8333, 0.5, 0.3416], ["H", 0.0, 0.8333, 0.3416], ["H", 0.0, 0.3333, 0.3416], ["Si", 0.0017, 0.503, 0.0001], ["Si", 0.1677, 0.8334, 0.0004], ["Si", 0.0032, 0.0039, 1.0], ["Si", 0.1694, 0.3342, 0.0008], ["Si", 0.3392, 0.6677, 0.9991], ["Si", 0.3341, 0.1655, 0.0005], ["Si", 0.502, 0.4996, 0.0004], ["Si", 0.6684, 0.8329, 0.0006], ["Si", 0.5029, 0.0015, 0.0001], ["Si", 0.6659, 0.3313, 0.999], ["Si", 0.8325, 0.6634, 0.9995], ["Si", 0.8375, 0.1678, 0.9996], ["C", 0.1708, 0.668, 0.013], ["C", 0.3343, 0.9988, 0.0138], ["C", 0.1692, 0.1676, 0.0144], ["C", 0.336, 0.5005, 0.0135], ["C", 0.5024, 0.835, 0.0136], ["C", 0.5004, 0.3326, 0.0136], ["C", 0.6688, 0.6661, 0.0138], ["C", 0.8352, 0.0004, 0.0134], ["C", 0.6702, 0.1675, 0.0131], ["C", 0.8333, 0.4986, 0.0135], ["C", 0.9995, 0.8331, 0.0128], ["C", 0.0022, 0.3362, 0.0134], ["Si", 0.1678, 0.667, 0.0547], ["Si", 0.3333, 0.9994, 0.055], ["Si", 0.1673, 0.1668, 0.0552], ["Si", 0.3338, 0.5, 0.0549], ["Si", 0.5002, 0.8337, 0.0548], ["Si", 0.4999, 0.3332, 0.0549], ["Si", 0.6673, 0.6664, 0.055], ["Si", 0.8335, 0.0, 0.0548], ["Si", 0.6676, 0.167, 0.0546], ["Si", 0.8328, 0.4992, 0.0548], ["Si", 0.9994, 0.8332, 0.0547], ["Si", 0.0, 0.334, 0.0548], ["C", 0.1667, 0.5, 0.0687], ["C", 0.3333, 0.8333, 0.0687], ["C", 0.1667, 1.0, 0.0687], ["C", 0.3333, 0.3333, 0.0687], ["C", 0.5, 0.6667, 0.0687], ["C", 0.5, 0.1667, 0.0687], ["C", 0.6667, 0.5, 0.0687], ["C", 0.8333, 0.8333, 0.0687], ["C", 0.6667, 1.0, 0.0687], ["C", 0.8333, 0.3333, 0.0687], ["C", 0.0, 0.6667, 0.0687], ["C", 0.0, 0.1667, 0.0687], ["Si", 0.1667, 0.5, 0.11], ["Si", 0.3333, 0.8333, 0.11], ["Si", 0.1667, 1.0, 0.11], ["Si", 0.3333, 0.3333, 0.11], ["Si", 0.5, 0.6667, 0.11], ["Si", 0.5, 0.1667, 0.11], ["Si", 0.6667, 0.5, 0.11], ["Si", 0.8333, 0.8333, 0.11], ["Si", 0.6667, 1.0, 0.11], ["Si", 0.8333, 0.3333, 0.11], ["Si", 0.0, 0.6667, 0.11], ["Si", 0.0, 0.1667, 0.11], ["C", 0.1667, 0.6667, 0.1238], ["C", 0.3333, 0.0, 0.1238], ["C", 0.1667, 0.1667, 0.1238], ["C", 0.3333, 0.5, 0.1238], ["C", 0.5, 0.8333, 0.1238], ["C", 0.5, 0.3333, 0.1238], ["C", 0.6667, 0.6667, 0.1238], ["C", 0.8333, 0.0, 0.1238], ["C", 0.6667, 0.1667, 0.1238], ["C", 0.8333, 0.5, 0.1238], ["C", 0.0, 0.8333, 0.1238], ["C", 0.0, 0.3333, 0.1238], ["Si", 0.1667, 0.6667, 0.1651], ["Si", 0.3333, 0.0, 0.1651], ["Si", 0.1667, 0.1667, 0.1651], ["Si", 0.3333, 0.5, 0.1651], ["Si", 0.5, 0.8333, 0.1651], ["Si", 0.5, 0.3333, 0.1651], ["Si", 0.6667, 0.6667, 0.1651], ["Si", 0.8333, 0.0, 0.1651], ["Si", 0.6667, 0.1667, 0.1651], ["Si", 0.8333, 0.5, 0.1651], ["Si", 0.0, 0.8333, 0.1651], ["Si", 0.0, 0.3333, 0.1651], ["C", 1.0, 0.5, 0.1787], ["C", 0.1667, 0.8333, 0.1787], ["C", 0.0, 0.0, 0.1787], ["C", 0.1667, 0.3333, 0.1787], ["C", 0.3333, 0.6667, 0.1787], ["C", 0.3333, 0.1667, 0.1787], ["C", 0.5, 0.5, 0.1787], ["C", 0.6667, 0.8333, 0.1787], ["C", 0.5, 1.0, 0.1787], ["C", 0.6667, 0.3333, 0.1787], ["C", 0.8333, 0.6667, 0.1787], ["C", 0.8333, 0.1667, 0.1787], ["Si", 1.0, 0.5, 0.2201], ["Si", 0.1667, 0.8333, 0.2201], ["Si", 0.0, 0.0, 0.2201], ["Si", 0.1667, 0.3333, 0.2201], ["Si", 0.3333, 0.6667, 0.2201], ["Si", 0.3333, 0.1667, 0.2201], ["Si", 0.5, 0.5, 0.2201], ["Si", 0.6667, 0.8333, 0.2201], ["Si", 0.5, 1.0, 0.2201], ["Si", 0.6667, 0.3333, 0.2201], ["Si", 0.8333, 0.6667, 0.2201], ["Si", 0.8333, 0.1667, 0.2201], ["C", 0.1667, 0.6667, 0.2339], ["C", 0.3333, 0.0, 0.2339], ["C", 0.1667, 0.1667, 0.2339], ["C", 0.3333, 0.5, 0.2339], ["C", 0.5, 0.8333, 0.2339], ["C", 0.5, 0.3333, 0.2339], ["C", 0.6667, 0.6667, 0.2339], ["C", 0.8333, 0.0, 0.2339], ["C", 0.6667, 0.1667, 0.2339], ["C", 0.8333, 0.5, 0.2339], ["C", 0.0, 0.8333, 0.2339], ["C", 0.0, 0.3333, 0.2339], ["H", 0.1667, 0.6667, 0.2572], ["H", 0.3333, 0.0, 0.2572], ["H", 0.1667, 0.1667, 0.2572], ["H", 0.3333, 0.5, 0.2572], ["H", 0.5, 0.8333, 0.2572], ["H", 0.5, 0.3333, 0.2572], ["H", 0.6667, 0.6667, 0.2572], ["H", 0.8333, 0.0, 0.2572], ["H", 0.6667, 0.1667, 0.2572], ["H", 0.8333, 0.5, 0.2572], ["H", 0.0, 0.8333, 0.2572], ["H", 0.0, 0.3333, 0.2572], ["O", 0.676, 0.0029, 0.7484], ["O", 0.1515, 0.8295, 0.9638], ["Ti", 0.184, 0.0245, 0.9372], ["Ti", 0.5243, 0.7217, 0.8762], ["Ta", 0.008, 0.1553, 0.6625], ["Ta", 0.246, 0.0612, 0.742], ["O", 0.778, 0.0054, 0.7966], ["Ta", 0.9852, 0.5696, 0.7989], ["O", 0.6939, 0.3516, 0.859], ["O", 0.9806, 0.2553, 0.7615], ["O", 0.377, 0.0924, 0.7136], ["Ta", 0.1828, 0.7103, 0.6606], ["O", 0.5065, 0.0164, 0.9644], ["O", 0.2402, 0.2266, 0.7565], ["O", 0.8741, 0.0446, 0.9101], ["O", 0.8344, 0.149, 0.636], ["O", 0.6859, 0.7131, 0.7869], ["O", 0.5129, 0.792, 0.6873], ["N", 0.9625, 0.6101, 0.7613], ["O", 0.1613, 0.3249, 0.9653], ["Ta", 0.7873, 0.2567, 0.7052], ["O", 0.515, 0.5109, 0.9642], ["O", 0.3002, 0.9005, 0.6765], ["N", 0.4476, 0.8044, 0.7971], ["O", 0.5515, 0.8883, 0.8611], ["N", 0.8352, 0.5881, 0.8236], ["O", 0.8269, 0.1397, 0.8565], ["O", 0.1443, 0.3489, 0.8639], ["O", 0.3572, 0.5854, 0.9045], ["O", 0.3422, 0.1589, 0.6357], ["Ta", 0.8635, 0.5442, 0.8675], ["O", 0.3071, 0.677, 0.635], ["O", 0.7905, 0.4246, 0.6935], ["Ta", 0.6438, 0.4802, 0.9355], ["O", 0.8297, 0.6455, 0.9628], ["O", 0.6903, 0.3525, 0.6345], ["Ta", 0.6159, 0.8425, 0.7742], ["O", 0.2231, 0.6391, 0.6968], ["O", 0.4743, 0.4733, 0.6341], ["N", 0.3031, 0.9903, 0.7735], ["O", 0.5503, 0.3688, 0.805], ["O", 0.054, 0.3609, 0.9148], ["O", 0.6117, 0.6219, 0.915], ["Ta", 0.4433, 0.0973, 0.6712], ["O", 0.9945, 0.0099, 0.6349], ["O", 0.1838, 0.7449, 0.8121], ["Ti", 0.5175, 0.697, 0.9404], ["O", 0.9587, 0.2721, 0.6909], ["O", 0.86, 0.1718, 0.9639], ["O", 0.1514, 0.1502, 0.9177], ["O", 0.1518, 0.8247, 0.6321], ["O", 0.0195, 0.0264, 0.9643], ["O", 0.0146, 0.8491, 0.9207], ["O", 0.8168, 0.335, 0.8029], ["O", 0.1239, 0.6467, 0.9096], ["O", 0.5655, 0.8393, 0.9123], ["Ta", 0.7892, 0.1672, 0.7758], ["O", 0.8184, 0.6582, 0.6341], ["O", 0.0894, 0.2189, 0.8087], ["Ta", 0.3424, 0.3348, 0.662], ["O", 0.3498, 0.492, 0.7985], ["O", 0.0179, 0.52, 0.8596], ["Ta", 0.1826, 0.3531, 0.774], ["O", 0.6608, 0.8187, 0.965], ["Ta", 0.6508, 0.5738, 0.8149], ["Ta", 0.1738, 0.5139, 0.8887], ["O", 0.5754, 0.6044, 0.8477], ["Ta", 0.6129, 0.2534, 0.8233], ["Ta", 0.368, 0.9369, 0.8059], ["O", 0.5078, 0.0054, 0.6359], ["O", 0.0651, 0.9026, 0.7309], ["Ta", 0.5205, 0.1495, 0.9344], ["O", 0.3334, 0.0247, 0.9176], ["N", 0.0027, 0.5249, 0.6373], ["Ta", 0.6466, 0.9442, 0.6649], ["O", 0.2483, 0.4867, 0.7422], ["O", 0.7463, 0.2655, 0.744], ["O", 0.6447, 0.1259, 0.9084], ["O", 0.6531, 0.8351, 0.6329], ["O", 0.4803, 0.2898, 0.6787], ["N", 0.6468, 0.3276, 0.9617], ["N", 0.6229, 0.1094, 0.6846], ["Ti", 0.9205, 0.8968, 0.8885], ["O", 0.3199, 0.6295, 0.8534], ["O", 0.0058, 0.5302, 0.9643], ["Ti", 0.7029, 0.0123, 0.8883], ["Ta", 0.0138, 0.1788, 0.8461], ["O", 0.5141, 0.7144, 0.7427], ["Ta", 0.3765, 0.6204, 0.7125], ["Ti", 0.299, 0.6205, 0.8139], ["O", 0.9971, 0.6754, 0.6832], ["Ta", 0.9478, 0.6994, 0.7243], ["O", 0.9242, 0.7389, 0.8712], ["O", 0.7431, 0.8408, 0.8755], ["O", 0.3601, 0.6688, 0.9638], ["O", 0.5866, 0.1001, 0.7959], ["O", 0.774, 0.6701, 0.7224], ["O", 0.8211, 0.9921, 0.6818], ["Ta", 0.0102, 0.671, 0.9379], ["O", 0.0377, 0.0298, 0.8607], ["O", 0.4297, 0.0914, 0.8349], ["N", 0.1644, 0.3129, 0.6379], ["O", 0.3881, 0.4815, 0.6906], ["Ta", 0.0151, 0.1947, 0.9383], ["O", 0.3319, 0.1513, 0.9647], ["O", 0.5275, 0.3197, 0.9131], ["Ta", 0.8408, 0.5184, 0.6551], ["O", 0.8302, 0.5349, 0.9118], ["O", 0.1706, 0.179, 0.6842], ["O", 0.1133, 0.4855, 0.7972]]}, "definitions": "The barrier for holes is the channel's valence edge less the insulator's, and that for electrons is the insulator's conduction edge less the channel's. By our own rule, the glass's valence edge passes over one filled level for every 20 anions, which in oxides usually puts it 0.2 to 0.7 eV under the highest, and with nitrogen can put it further. Its conduction edge passes over up to as many empty levels that are spread over fewer than ten atoms.", "run_times": ["r²SCAN and HSE06 on the channel's crystal (8 atoms): 8 s on 16 vCPUs (Intel Xeon).", "melt, quench and vibrations of the glass with PET-MAD, 6 runs (99 atoms): 1,449 to 2,530 s each on 4 vCPUs (AMD EPYC, Intel Xeon).", "r²SCAN relaxation of the glass in the DFT code, 6 runs (99 atoms): 272 to 1,160 s each on 16 vCPUs (AMD EPYC, Intel Xeon).", "levels of the glass in the DFT code, once with HSE06 and twice with dielectric-dependent PBE0, 6 runs (99 atoms): 320 to 517 s each on 16 vCPUs (AMD EPYC, Intel Xeon).", "melt and quench of the insulator on the channel with PET-MAD, 10 runs (278 atoms): 776 to 1,939 s each on 16 vCPUs (AMD EPYC, Intel Xeon).", "r²SCAN relaxation of the stack in the DFT code, 10 runs (374 atoms): 213 to 686 s each on 16 vCPUs (AMD EPYC, Intel Xeon)."]}